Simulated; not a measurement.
{"formula": "Sr2NbN3", "space_group": "C2/c", "property": "point defect", "of": {"defect": "N vacancy", "site": ["N", "8f", 0.1669, 0.338, 0.3749]}, "method": {"name": "DD-RSH-CAM supercell at one k-point, with the atoms held where r²SCAN left them after a search in PBEsol, and corrected for its size, with a higher spin's energy counted from its closed shell's by a second code", "program": "VASP 6.6.1, with our DFT code for the band gap and the permittivities, our DFT code for the energy of a higher spin against its closed shell, and pydefect 0.10.1 for the correction", "known_error": "Seven anion vacancies' levels were 0.2 eV from measured ones on average. None of those checks against measurement had a state whose energy was counted from its closed shell's by a second code, as one is here."}, "notes": ["The remaining notes are on the crystal's structure and ground state.", "The gap in r²SCAN is typically 20 to 30% too narrow, by our tests."], "caution": "Some of these results are doubtful; see the notes after them.", "structure": {"cell": {"a": 6.022, "b": 11.237, "c": 12.567, "beta": 92.53}, "sites": [["Sr", "8f", 0.2301, 0.1157, 0.4227], ["Sr", "8f", 0.2414, 0.2017, 0.8578], ["Nb", "8f", 0.2333, 0.4987, 0.3368], ["N", "4e", 0, 0.5874, 0.25], ["N", "4e", 0, 0.998, 0.25], ["N", "8f", 0.1669, 0.338, 0.3749], ["N", "8f", 0.2097, 0.0929, 0.0406]], "relaxed_in": "r²SCAN", "starting_structure": "a calculated one from the Materials Project"}, "values": {"host_band_gap_eV": 3.88, "stable_charges": [3, 2, 1, 0, -1], "further_charges_may_be_stable": true, "transition_levels": [{"charges": "+3/+2", "above_valence_band_eV": 0.19, "below_conduction_band_eV": 3.69}, {"charges": "+2/+1", "above_valence_band_eV": 1.31, "below_conduction_band_eV": 2.57}, {"charges": "+1/0", "above_valence_band_eV": 2.84, "below_conduction_band_eV": 1.04}, {"charges": "0/-1", "above_valence_band_eV": 3.37, "below_conduction_band_eV": 0.51}]}, "ground_state": {"method": "r²SCAN", "program": "our DFT code", "energy_above_hull_meV_per_atom": 0, "magnetic_order": "none"}, "notes_on_the_results": {"notes": ["Charges from +3 to −1 were calculated, in a supercell of 72 atoms whose images lie 10.6 Å apart. There, at one mean-value k-point, away from Γ, VASP relaxed eleven defect structures with PBEsol, and then, with r²SCAN, the best at each charge that the defect held. A relaxation stops, often at its first step in the second functional, once it is predicted to gain under 4 meV more in the first or 8 meV in the second, and that gain is counted. One that runs out of steps may have up to 50 meV left. The size correction (after Kumagai and Oba) uses a static permittivity of 13.2 to 16.3 by axis. Of three sites it is on the one that is lowest at a charge of +3, by 1.57 and 1.63 eV in PBEsol. Its other charges were started only there, and on another site its levels may differ. Of the four sites that N has, only three were calculated.", "VASP then ran DD-RSH-CAM on five of the defect's structures and on the perfect cell, with the atoms held. Those are the states that were stable in r²SCAN or might become so, and the hybrid hasn't tested any other charge. The valence-band top is the perfect cell's highest level, moved by r²SCAN's step from its k-point to the true top, and the gap of 3.9 eV is DD-RSH-CAM's by our DFT code. DD-RSH-CAM's share of exact exchange falls from 100% at short range to 18% at long range, which is the inverse of the crystal's electronic permittivity, and is half way between at 0.4 Å. Where a band edge is made of d levels whose shell isn't full, DD-RSH-CAM's gap can be far too wide: by 1 to 3 eV in the monoxides from MnO to NiO (Liu et al., 2020, J. Phys.: Condens. Matter 32, 015502). In our tests it is 0.7 eV too wide in TiO₂, whose shell is empty, and in LiCoO₂, whose cobalt has no moment, it is 6.5 eV where HSE06 gives 4.2.", "As the Fermi level rises through the gap, the defect's charge seems to go from +3 to +2, then +1, then 0, then −1. (+3/+2) lies 0.19 eV above the valence-band top and 3.69 eV below the conduction-band bottom. (+2/+1) lies 1.31 eV above the valence-band top and 2.57 eV below the conduction-band bottom. (+1/0) lies 2.84 eV above the valence-band top and 1.04 eV below the conduction-band bottom. (0/−1) lies 3.37 eV above the valence-band top and 0.51 eV below the conduction-band bottom.", "Counting from the valence-band top, the study from r²SCAN's energies, in HSE06's gap of 3.4 eV, has (+3/+2) at 0.09 eV; (+2/+1) at 1.18 eV; (+1/0) at 2.48 eV; (0/−1) at 3.01 eV. That puts (+3/+2) 3.27 eV, (+2/+1) 2.18 eV, (+1/0) 0.88 eV and (0/−1) 0.35 eV below HSE06's conduction-band bottom. Not all of that study's levels are settled. That study's figures are by VASP.", "At a charge of +3, its nearest Nb (at first 1.91 Å away) moves by under 0.05 Å on average. At a charge of +2, with one unpaired electron and 65% of the atoms' spin on one Nb, its nearest Nb (at first 1.91 Å away) moves by under 0.05 Å on average. At a charge of +1, its nearest Nb (at first 1.91 Å away) moves about 0.1 Å outwards. At a charge of 0, with one unpaired electron and 55% of the atoms' spin on one Nb, its nearest Nb (at first 1.91 Å away) moves about 0.05 Å outwards. At a charge of −1, with two unpaired electrons and 43% of the atoms' spin on two Nb, its nearest Nb (at first 1.91 Å away) moves about 0.15 Å outwards.", "Where a closed shell's last filled and first empty orbitals lay close in energy and were at least partly localised, our DFT code relaxed it in r²SCAN both without spin and as a triplet. For the charge of −1, where they lay 0.39 eV apart, the triplet was then relaxed in VASP too, and there it lies 0.21 eV higher than the closed shell once the spread carriers have moved with the band edges (no higher or lower before). So the spin at −1 is unsure in r²SCAN. Our DFT code then ran DD-RSH-CAM on both spins, each held at its own structure in r²SCAN. The higher spin's energy is VASP's for the closed shell plus our DFT code's difference, and its atoms' spins are our DFT code's, by Hirshfeld's partition. In DD-RSH-CAM the triplet at −1 is 0.02 eV lower than the closed shell, and takes its place. That is too near for DD-RSH-CAM to settle the spin. No state with opposed spins and no net moment was sought.", "At a charge of +2, DD-RSH-CAM leaves a force of 1.2 eV/Å, net of any in the perfect cell, on an atom, so that state might gain up to some tenths of an eV by relaxing.", "That near the valence-band top, and at so high a charge, (+3/+2) may not lie in the gap at all, given the error of the correction for the cell's size.", "Each charge's spin was chosen at a k-point that splits degenerate levels, and in PBEsol unless another came close there or a triplet was run as above, so a higher one may be the true one.", "The study in r²SCAN has these doubts, which the hybrid hasn't tested. A separate search, for the crystal's doping limits, found this defect lower, with a formation energy at the valence-band top of 3.64 eV at a charge of −1, 6.71 eV at −2 and 10.58 eV at −3, though perhaps on another site. So a stable charge or a level may be missing or wrong here.", "The remaining notes are on the crystal's structure and ground state.", "Learned potentials relaxed some other structures of this formula and put them higher, and DFT didn't calculate them, so one may still be lower."]}, "run_times": {"this_property": ["Our DFT code, r²SCAN DFPT permittivity and Born charges with their ground state (24 atoms, 40 k-points, further k-points of its own for the field's response): 37 s on 16 vCPUs (AMD EPYC).", "Our DFT code, RPA@r²SCAN dielectric matrix at one q-point with its ground state (24 atoms, 3 k-points, 1,772 empty bands, 150 eV screening cutoff): 67 s on 16 vCPUs (AMD EPYC).", "Our DFT code, DD-RSH-CAM single point (24 atoms, 24 k-points): 4.0 min on 16 vCPUs (AMD EPYC).", "Our DFT code, DD-RSH-CAM's screened stand-in single point with band energies (24 atoms, 24 k-points, bands at 6 k-points): 5.7 min on 16 vCPUs (AMD EPYC).", "Our DFT code, r²SCAN single point (24 atoms, 24 k-points): 12 s on 4 vCPUs (AMD EPYC).", "Our DFT code, HSE06 single point with band energies (24 atoms, 24 k-points, bands at 6 k-points): 3.8 min on 16 vCPUs (AMD EPYC).", "Our DFT code, r²SCAN single point with band energies (24 atoms, 50 k-points, bands at 4 k-points): 10 s on 16 vCPUs (AMD EPYC).", "Our DFT code, r²SCAN DFPT Γ-point phonons, permittivity and Born charges with their ground state (24 atoms, 40 k-points, further k-points of its own for the field's response): 2.0 min on 16 vCPUs (AMD EPYC).", "pydefect, finite-size charge corrections, 19 runs: 2 to 3 s each on 4 vCPUs (AMD EPYC), summing to 42 s.", "Our DFT code, r²SCAN relaxation of a supercell's atoms, to compare its spins, 2 runs (71 atoms, 1 k-point): 2.4 min (4 steps) and 16 min (spin-polarised, 7 steps) on 4 vCPUs (Intel Xeon).", "Our DFT code, DD-RSH-CAM single point of a supercell, to compare its spins, 2 runs (71 atoms, 1 k-point): 3.9 min and 10 min (spin-polarised) on 4 vCPUs (Intel Xeon).", "Its runs, timed or not, include those on the perfect crystal, and the semilocal search for the defect's structures."]}}